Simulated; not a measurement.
{"formula": "Ac2CoMnO6", "space_group": "Fm-3m", "property": "magnetic ordering temperature, exchange couplings and magnons", "method": {"name": "r²SCAN+U (U = 2.3 eV on Co and 1.7 eV on Mn) fit to collinear orders' energies, with a classical Monte Carlo", "program": "The DFT code and UppASD 6.0.2", "known_error": "On oxides and fluorides with a U it was mostly too low, and came within a quarter of the measured ordering temperature for 7 of 9 in our first test but only 1 of 11 in a second, where it gave 0.1 to 2 times the measured one, and it was far too high for a ferromagnetic iodide."}, "notes": ["The couplings are from the energies of collinear orders, with the relaxed crystal held. 11 runs were made, in cells of up to 20 atoms. The k-meshes have 32 to 64 points.", "The magnons are from linear spin-wave theory without anisotropy.", "The Curie–Weiss temperature is much rougher than an ordering temperature, and can have the wrong sign where couplings compete.", "A coupling's neighbours are the number of such pairs that an atom of its first site has, on average.", "With the same couplings, quantum spins S would have mean-field and Curie–Weiss temperatures (S + 1)/S times as large as these classical ones.", "With a U the couplings and magnons may still be too strong. Classical spins order too low, which can hide that in the temperature.", "The values leave out spin–orbit coupling.", "The remaining notes are on the crystal's structure and ground state.", "In our tests on oxides, the gap in r²SCAN with a U missed measured ones by 0.5 eV on average, and was about as often too wide as too narrow.", "r²SCAN+U can choose the wrong magnetic order, or give one to a crystal that really has none."], "caution": "Some of these results are doubtful; see the notes after them.", "structure": {"cell": {"a": 7.883}, "sites": [["Co", "4a", 0, 0, 0], ["Mn", "4b", 0.5, 0.5, 0.5], ["Ac", "8c", 0.25, 0.25, 0.25], ["O", "24e", 0.2581, 0, 0]], "relaxed_in": "r²SCAN+U (U = 2.3 eV on Co and 1.7 eV on Mn)", "starting_structure": "a calculated one from the Alexandria database"}, "values": {"curie_temperature_K": 352, "mean_field_temperature_K": 527, "curie_weiss_temperature_K": 527, "model_keeps_the_order": true, "magnon_bandwidth_meV": 206, "spin_wave_stiffness_meV_Å2": 170, "exchange_stiffness_pJ_per_m": 3.3, "mean_spins_with_what_they_induce_μB": {"Co": 3.0, "Mn": 3.0}, "chief_couplings": [{"pair": "Co–Mn", "distance_Å": 3.94, "neighbours": 6, "J_meV": 25.8}, {"pair": "Mn–Mn", "distance_Å": 5.57, "neighbours": 6, "J_meV": -1.6}, {"pair": "Mn–Mn", "distance_Å": 5.58, "neighbours": 6, "J_meV": -1.6}, {"pair": "Co–Co", "distance_Å": 7.88, "neighbours": 6, "J_meV": -3.1}]}, "ground_state": {"method": "r²SCAN+U", "program": "dft", "energy_above_hull_meV_per_atom": 0, "magnetic_order": "ferromagnetic"}, "notes_on_the_results": {"notes": ["They are fitted to E = −Σ J e·e over pairs of unit vectors, so a positive J favours parallel spins. There are 6 couplings, out to 7.9 Å, which take in those of longer bonds. Of the couplings, 3 are too small to tell from none, and taken as none. The fit misses the energies by 1.6 meV per spin, where those energies span 160 meV per spin. So large a misfit could hide weak couplings that matter, so the results are rough.", "All of one atom's couplings add up to: Co +136, Mn +136 meV.", "In the model this order is stable against every small turn, so no spiral, canting or other order lies lower."]}, "run_times": {"this_property": ["r²SCAN+U single point, 11 runs (spin-polarised): from 22 s (10 atoms, 4×4×4 k-mesh) to 1.9 min (20 atoms, 36 k-points) on 4 vCPUs (Intel Xeon), summing to 14 min.", "UppASD, classical Heisenberg Monte Carlo temperature scan with the model's ground state and spin waves (2 spins and 15 couplings per cell, supercells of some thousands of spins): 20 s on 16 vCPUs (AMD EPYC).", "Together these used 59 vCPU-minutes."]}}